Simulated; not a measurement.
{"formula": "Th2PbC", "space_group": "R-3m", "property": "optical response and colour of a metal", "method": {"name": "r²SCAN", "program": "dft", "known_error": "In our tests on 21 metals, its reflectance near 633 nm missed the measured one by 4 percentage points in the median, but by 19 to 28 in copper, TiN and AuAl₂, and in an earlier test by 38 in VN."}, "notes": ["The spectrum is that of independent particles, without local fields or spin–orbit coupling. The free electrons' damping isn't calculated, but taken as 0.1 eV. The transitions between bands are smeared by 0.1 eV, and their lifetimes, which would smooth peaks and dips, are left out.", "A reflectance is a flat surface's at normal incidence, and the colour is that of its mirror reflection in daylight. They and ε are means over polarisations. The film is free-standing and has that mean ε, and the sunlight is AM1.5G. The sphere is far smaller than the wavelength, and a value for a range is a mean over photon energy.", "The lowest plasmon is taken as the first energy at which ε₁ rises through zero with an ε₂ under 2, or under 5 if that zero is sharp. The strongest peak of energy loss can lie far higher. Over 8 eV ε₁ often grazes zero, so the plasmon can be many eV wide, and another zero could have counted. Its energy hasn't been tested against measurement."], "values": {"unscreened_plasma_energy_of_free_electrons_eV": 4.49, "least_unscreened_plasma_energy_over_polarisations_eV": 2.56, "polarisation_of_plasmon_and_onset": "across c", "lowest_plasmon_eV": 13.82, "interband_onset_eV": null, "reflectance_percent": {"450 nm": 45, "550 nm": 51, "633 nm": 54, "650 nm": 54}, "permittivity_at_633_nm": {"ε1": 2.1, "ε2": 19}, "interband_ε2": {"0.5 eV": 26, "0.75 eV": 22, "1 eV": 25, "1.25 eV": 22, "1.5 eV": 21, "2 eV": 18, "3 eV": 14, "5 eV": 6.9}, "colour_CIELAB": {"L*": 77, "a*": 1, "b*": 6, "C*": 6}, "sunlight_absorbed_by_an_opaque_piece_percent": 45, "daylight_through_a_10_nm_film_percent": 27, "width_of_hyperbolic_range_eV": 0.0, "absorption_of_a_small_sphere_in_water_um2_per_um3": {"400 to 700 nm": 16, "700 to 1350 nm": 5.4}, "mean_interband_ε2_from_800_to_2500_nm": 23}, "structure": {"cell": {"a": 3.768, "c": 24.948}, "sites": [["Th", "6c", 0, 0, 0.224], ["Pb", "3a", 0, 0, 0], ["C", "3b", 0, 0, 0.5]], "relaxed_in": "r²SCAN", "starting_structure": "a calculated one from the Alexandria database"}, "ground_state": {"method": "r²SCAN", "program": "dft", "energy_above_hull_meV_per_atom": 8, "magnetic_order": "none"}, "notes_on_the_results": {"notes": ["The free electrons' plasma energy is 4.49 eV (5.2 across c and 2.6 along c). The plasmon is given for light polarised across c, where the crystal conducts best. That polarisation's ε₁ first rises through zero at 2.82 eV, but with an ε₂ of 11 that is too damped to count as a plasmon. The lowest zero that is sharp, or has little loss, is the plasmon at 13.82 eV.", "Up to 8 eV, the mean ε₂ of the transitions between bands has a local peak of 15 at 3.8 eV. For light polarised across c, the ε₂ of the transitions between bands is already over 1 at 0.3 eV, the lowest energy that is looked at, so no onset is given. A clear window, in which it stays under 1 just above the plasmon, is looked for only where the plasmon lies under 5 eV.", "At 633 nm, by axis, ε is −4.0 + 17i across c and 14 + 22i along c. Depending on the polarisation, it reflects 56% across c and 50% along c, a contrast of 6 points.", "The absorption of a small sphere of it in water has no strong, clear peak between 0.5 and 5 eV, but rises to 77 μm² per μm³ by 5 eV. The sphere's plasmon needs ε₁ near −3.5 and a small ε₂.", "From 0.44 eV to 2.81 eV, ε₁ is negative for one polarisation and positive for another, and that is the widest of several such stretches. But to count as hyperbolic it has to be larger in size than ε₂ in both, and no such range is 0.05 eV wide. Within that stretch it comes nearest at 0.80 eV, where ε is −21 + 28i across c and 14 + 19i along c."]}, "run_times": {"this_property": ["r²SCAN single point with independent-particle optics (4 atoms, 722 k-points, 361-point k-mesh for the optics, 75 bands, k·p interpolation between the k-points): 67 s on 4 vCPUs (Intel Xeon)."]}}